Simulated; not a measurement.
{"formula": "C12H38CuO14S8", "space_group": "P-1", "property": "magnetic ground state among collinear orders", "method": {"name": "r²SCAN+rVV10", "program": "dft", "known_error": "On insulators without a U in our tests, it told rightly whether a magnet has a net moment or is an antiferromagnet in 124 of 135, missed measured ordered moments by 0.4 μB on average, and gave an order to 9 of 22 that really have none. Its competing phases and elements may have used any of our builds. Put on one zero, their energies agreed within 0.13 meV per atom in nine of ten, but about one magnetic run in fifty ended in another state."}, "notes": ["The moments are spins alone, and a site's is that within a sphere whose radius is about 0.4 of its atom's shortest bond.", "A label such as O1 counts that element's sites, in the structure's order.", "r²SCAN binds monovalent Cu in oxides too weakly against divalent Cu and the metal, by about 0.1 eV for each Cu atom in our test against measurement. So it makes Cu₂O unstable against CuO and Cu, though the real one is stable.", "Without a U, the gap in r²SCAN+rVV10 of a compound with moments on an open d shell can be several times too narrow."], "caution": "Some of these results are doubtful; see the notes after them.", "values": {"magnetic_order": "ferromagnetic", "kind_of_order_is_decided_in_this_method": false, "net_moment_μB_per_formula_unit": 1.0, "magnetisation_T": 0.017, "site_moments_μB": {"Cu": 0.69, "O1": 0.05, "O3": 0.06}}, "structure": {"cell": {"a": 8.022, "b": 9.366, "c": 9.328, "alpha": 97.19, "beta": 90.19, "gamma": 90.52}, "sites": [["Cu", "1a", 0, 0, 0], ["H", "2i", 0.0414, 0.7114, 0.5911], ["H", "2i", 0.0189, 0.3506, 0.2418], ["H", "2i", 0.0668, 0.782, 0.2991], ["H", "2i", 0.0605, 0.3611, 0.648], ["H", "2i", 0.0932, 0.6033, 0.2123], ["H", "2i", 0.0972, 0.0784, 0.5077], ["H", "2i", 0.1198, 0.5372, 0.9376], ["H", "2i", 0.1573, 0.379, 0.3932], ["H", "2i", 0.2952, 0.4933, 0.8208], ["H", "2i", 0.2673, 0.9768, 0.4207], ["H", "2i", 0.2989, 0.16, 0.4999], ["H", "2i", 0.301, 0.9892, 0.6946], ["H", "2i", 0.3057, 0.4663, 1.0068], ["H", "2i", 0.3458, 0.533, 0.5364], ["H", "2i", 0.4299, 0.7241, 0.0521], ["H", "2i", 0.4418, 0.8434, 0.6556], ["H", "2i", 0.4969, 0.9953, 0.7871], ["H", "2i", 0.4339, 0.148, 0.0189], ["H", "2i", 0.4777, 0.3194, 0.1229], ["C", "2i", -0.0035, 0.3195, 0.7372], ["C", "2i", 0.0624, 0.3079, 0.3383], ["C", "2i", 0.2105, 0.0825, 0.4441], ["C", "2i", 0.2245, 0.4647, 0.9128], ["C", "2i", 0.3968, 0.9258, 0.7391], ["C", "2i", 0.4733, 0.7667, 0.955], ["O", "2i", 0.018, 0.0403, 0.2153], ["O", "2i", 0.0534, 0.2482, 0.9978], ["O", "2i", 0.2395, 0.9604, 0.9879], ["O", "2i", 0.3189, 0.6266, 0.4985], ["O", "2i", 0.3911, 0.3813, 0.5823], ["O", "2i", 0.3893, 0.528, 0.2501], ["O", "2i", 0.4125, 0.7862, 0.3332], ["S", "2i", 0.1505, 0.2836, 0.8672], ["S", "2i", 0.1608, 0.142, 0.275], ["S", "2i", 0.2958, 0.8371, 0.8739], ["S", "2i", 0.4378, 0.6407, 0.3645]], "relaxed_in": "r²SCAN+rVV10", "starting_structure": "a measured one from the Crystallography Open Database"}, "ground_state": {"method": "r²SCAN+rVV10", "program": "dft", "energy_above_hull_meV_per_atom": 185}, "notes_on_the_results": {"notes": ["Its volume ends 6% smaller than in the measured structure from which it began. The calculation leaves out thermal and zero-point expansion.", "The magnetic order is undecided, since the lowest states are too close to rank with confidence. One of them has opposed spins and no net moment, and the values are for another. The spins lie 8.0 Å or more apart and hardly couple, so they would be paramagnetic at all but the lowest temperatures.", "This is the lowest state found from nine collinear starts. With the full k-points, and relaxed only where that promised a gain, the best other state, in which the share of Cu–Cu pairs that are opposed is none at 8.02 Å, all at 9.33 Å and none at 9.37 Å, lies within 0.1 meV per Cu of it."]}}